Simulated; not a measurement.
{"formula": "Rb2NaPbF6", "space_group": "I4/m", "property": "band gap", "method": {"name": "HSE06, without phonons or spin–orbit coupling, but for the values that name the coupling", "program": "dft", "known_error": "We have no test on such magnets, and in our tests on 44 magnetic insulators of 3d metals HSE06 missed the measured gap by 0.7 eV on average."}, "notes": ["Whether the gap is direct is judged in the zone of the magnetic cell, which is twice as large as the crystal's primitive cell and folds its bands.", "That is with the moments along c, and is only an estimate, since a magnet's band edges may be other states in the two methods.", "The remaining notes are on the crystal's structure and ground state.", "r²SCAN can choose the wrong magnetic order, or give one to a crystal that really has none."], "caution": "The crystal's structure or ground state is in some doubt; see the notes after the results.", "structure": {"cell": {"a": 6.266, "c": 9.022}, "sites": [["Rb", "4d", 0, 0.5, 0.25], ["Na", "2a", 0, 0, 0], ["Pb", "2b", 0, 0, 0.5], ["F", "4e", 0, 0, 0.252], ["F", "8h", 0.2101, 0.2928, 0]], "relaxed_in": "r²SCAN", "starting_structure": "a calculated one from the Open Quantum Materials Database"}, "values": {"band_gap_eV": 1.28, "gap_type": "indirect", "least_direct_gap_eV": 1.54, "band_gap_with_spin_orbit_eV": 1.28, "sizes_of_the_largest_moments_within_atomic_spheres_μB": {"Pb": 0.19, "F": 0.1}}, "ground_state": {"method": "r²SCAN", "program": "dft", "energy_above_hull_meV_per_atom": 41, "band_gap_eV": 0.4, "band_gap_with_spin_orbit_eV": 0.4, "magnetic_order": "antiferromagnetic"}, "notes_on_the_results": {"notes": ["Spin–orbit coupling doesn't change the gap in r²SCAN on this structure, and so is taken not to change HSE06's.", "The coupling changes the ground state's gap by at most a third, and on average narrows its direct gaps by under a third of the least one, so the bands are taken not to be inverted by it.", "The remaining notes are on the crystal's structure and ground state.", "By the formula's charges, its Pb has a partly filled s shell, so in the real crystal those ions may split into two valences, and have no moments. In our tests the lowest forms of BaBiO₃, SrBiO₃ and BiO₂ had two Bi sites and no moments."]}, "run_times": {"this_property": ["HSE06 single point (20 atoms, 32 k-points, spin-polarised): 29 s on 16 vCPUs (Intel Xeon)."]}}